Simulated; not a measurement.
{"formula": "Pd4Pt2Ag", "space_group": "R-3m", "property": "orbital make-up of the electronic states", "method": {"name": "r²SCAN, with Löwdin's projections of the states", "program": "our DFT code", "known_error": "In our tests on 61 crystals, our DFT code and VASP agreed within 0.05 eV on a centre and 1 point on a share nine times in ten, but another choice of orbitals often changes a share by 10 to 60% of itself, and typically moves a centre by 0.1 eV, or by 0.3 for an early metal's d and 0.7 for a metal's p."}, "notes": ["Our DFT code projects the states on free atoms' orbitals, made orthogonal by Löwdin's method, and our own script averages over energy, so counts and shares are approximate.", "A shell's centre is the mean energy of the middle 80% of its filled states, over all its element's atoms, and its marks are the means around their 10% and 90% points. Its count includes its share of the bonds, so a formally empty shell has one too.", "Energies are from the Fermi level, and states are counted down to −12 eV. A shell may have gaps between its marks, so its centre is a mean and needn't be a level. Weight in a distant band can pull a mark far out, and the centre too.", "Densities of states are of both spins, and are converged to about 5%, except beside narrow peaks and in dips. Those at the Fermi level are averaged over about 0.1 eV, so beside a steep edge they take in its tail.", "The rest of the states lies in shells that aren't named, such as most elements' outer s, or in no orbital, as between the atoms. Most metals' empty p shells aren't projected on, so their neighbours' counts and shares take in part of that weight.", "These states are calculated without spin–orbit coupling, which would split Pt 5d."], "caution": "The crystal's structure or ground state is in some doubt; see the notes after the results.", "values": {"filled_shells": {"Pd 4d": {"electrons_per_atom": 9.3, "centre_eV": -2.51, "lower_mark_eV": -4.8, "upper_mark_eV": -0.5}, "Pt 5d": {"electrons_per_atom": 8.9, "centre_eV": -3.16, "lower_mark_eV": -5.5, "upper_mark_eV": -0.6}, "Ag 4d": {"electrons_per_atom": 9.8, "centre_eV": -4.45, "lower_mark_eV": -5.8, "upper_mark_eV": -2.5}}, "states_at_the_fermi_level_per_eV_per_atom": 1.32, "mean_states_per_eV_per_atom_in_ranges_from_the_fermi_level": {"−1.5 to 0 eV": 1.56, "−0.3 to 0 eV": 1.53, "0 to 0.3 eV": 1.0, "0 to 1.5 eV": 0.44}, "shares_at_the_fermi_level_percent": {"Pd 4d": 61, "Pt 5d": 32, "Ag 4d": 1, "the rest": 6}, "states_at_the_fermi_level_per_eV_per_atom_of_its_element": {"Pd 4d": 1.41, "Pt 5d": 1.48, "Ag 4d": 0.078}}, "structure": {"cell": {"a": 2.774, "c": 48.192}, "sites": [["Pd", "6c", 0, 0, 0.1435], ["Pd", "6c", 0, 0, 0.2847], ["Pt", "6c", 0, 0, 0.4295], ["Ag", "3a", 0, 0, 0]], "relaxed_in": "r²SCAN", "starting_structure": "a calculated one from the Alexandria database"}, "ground_state": {"method": "r²SCAN", "program": "our DFT code", "energy_above_hull_meV_per_atom": 22, "magnetic_order": "ferromagnetic", "kind_of_order_is_decided_in_this_method": false}, "notes_on_the_results": {"notes": ["Within 1.5 eV of the Fermi level the density of states, per eV and atom and averaged over about 0.1 eV, is highest (1.70) at −0.40 eV. Within 1.5 eV of the Fermi level it is lowest (0.25) at the upper end of that range.", "The remaining notes are on the crystal's structure and ground state.", "The magnetic order is undecided, since the lowest states are too close to rank with confidence. DFT often gives a metal weak moments that the real one lacks, so this one's may not be real.", "Spin–orbit coupling takes the ground state's largest spin moment from 0.46 to 0.21 μB."]}, "run_times": {"this_property": ["Our DFT code, r²SCAN single point with density of states (7 atoms, 15×15×15 k-mesh, 27×27×27 k-mesh for the density of states, spin-polarised): 2.5 min on 16 vCPUs (AMD EPYC)."]}}